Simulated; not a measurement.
{"formula": "Nb3V3Ir2", "space_group": "R32", "property": "Bader charges", "method": {"name": "r²SCAN, with Bader's analysis of the density", "program": "our DFT code", "known_error": "In our tests on over 100 crystals, our DFT code's and VASP's mean charges of an element differed by 0.01 e in the median, and by about 0.3 e at most, in perchlorates, where our DFT code's match a calculation with all the electrons."}, "notes": ["A Bader charge is not an oxidation state: in a salt it's usually smaller, and in an alloy it also counts how the atoms share the space.", "Our own script averages the atoms' charges, and gives any maximum of the density on a bond between two like atoms of a non-metal or metalloid to those atoms.", "Electrons between the atoms, as in an electride, count as an atom's unless the density has a maximum there.", "The values leave out spin–orbit coupling."], "structure": {"cell": {"a": 7.019, "c": 8.614}, "sites": [["Nb", "9d", 0.7472, 0, 0], ["V", "9e", 0.2463, 0, 0.5], ["Ir", "6c", 0, 0, 0.2539]], "relaxed_in": "r²SCAN", "starting_structure": "a calculated one from the Materials Project"}, "values": {"mean_charges_e": {"Nb": 0.74, "V": 0.81, "Ir": -2.33}, "mean_basin_volumes_Å3": {"Nb": 14.4, "V": 10.9, "Ir": 23.3}}, "ground_state": {"method": "r²SCAN", "program": "our DFT code", "energy_above_hull_meV_per_atom": 48, "magnetic_order": "none"}, "run_times": {"this_property": ["Our DFT code, r²SCAN single point with Bader charges (8 atoms, 686 k-points): 49 s on 4 vCPUs (AMD EPYC)."]}}